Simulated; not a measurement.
{"formula": "NaOsCl6", "space_group": "P4_2/m", "property": "magnetic ground state among collinear orders", "method": {"name": "r²SCAN+rVV10", "program": "dft", "known_error": "On insulators without a U in our tests, it told rightly whether a magnet has a net moment or is an antiferromagnet in 124 of 135, missed measured ordered moments by 0.4 μB on average, and gave an order to 9 of 22 that really have none. Its competing phases and elements may have used any of our builds. Put on one zero, their energies agreed within 0.13 meV per atom in nine of ten, but about one magnetic run in fifty ended in another state."}, "notes": ["The moments are spins alone, and a site's is that within a sphere whose radius is about 0.4 of its atom's shortest bond. That holds only a third to three quarters of a 4d or 5d ion's spin.", "A label such as Cl1 counts that element's sites, in the structure's order.", "The values with spin–orbit coupling rest on a further run, with no atom moved and the spins started along c. All the others leave it out.", "Without a U, the gap in r²SCAN+rVV10 of a compound with moments on an open d shell can be several times too narrow.", "With spin–orbit coupling a gap in r²SCAN+rVV10 is usually too narrow, so it needn't be nearer the real one than the gap without.", "The magnetic orders were compared without spin–orbit coupling, which is strong on Os, and can change which is lowest."], "caution": "Some of these results are doubtful; see the notes after them.", "values": {"magnetic_order": "antiferromagnetic", "kind_of_order_is_decided_in_this_method": true, "net_moment_μB_per_formula_unit": 0.0, "site_moments_μB": {"Os": [1.63, -1.63], "Cl1": [0.09, -0.09], "Cl2": [0.09, -0.09]}, "with_spin_orbit": {"sizes_of_spin_moments_μB": {"Os": 1.57}}, "without_it_on_the_same_k_points": {"sizes_of_spin_moments_μB": {"Os": 1.63}}, "list_of_orders": [{"order": "the ground state's order (spins opposed in all of the Os–Os pairs at 6.15 Å and half at 6.82 Å)", "energy_meV_per_magnetic_atom": -21}, {"order": "spins opposed in half of the Os–Os pairs at 6.15 Å and half at 6.82 Å", "energy_meV_per_magnetic_atom": -8.3}, {"order": "spins opposed in none of the Os–Os pairs at 6.15 Å and half at 6.82 Å", "energy_meV_per_magnetic_atom": -0.5}, {"order": "spins opposed in none of the Os–Os pairs at 6.15 Å and all at 6.82 Å", "energy_meV_per_magnetic_atom": -0.4}, {"order": "parallel spins", "energy_meV_per_magnetic_atom": 0}]}, "structure": {"cell": {"a": 6.149, "c": 10.498}, "sites": [["Na", "2e", 0, 0, 0.25], ["Os", "2c", 0, 0.5, 0], ["Cl", "4j", 0.2133, 0.1908, 0], ["Cl", "8k", 0.2229, 0.6473, 0.1545]], "relaxed_in": "r²SCAN+rVV10", "starting_structure": "a calculated one from the Open Quantum Materials Database"}, "ground_state": {"method": "r²SCAN+rVV10", "program": "dft", "energy_above_hull_meV_per_atom": 0}, "notes_on_the_results": {"notes": ["By their coarse meshes of k-points, the list's energies can be several meV off.", "Spins are opposed in all of the Os–Os pairs at 6.15 Å and in half at 6.82 Å. The spins form alternating (110) layers, 4.3 Å apart. With its spins parallel, the net moment is 3.00 μB per formula unit, which counts the spin outside the spheres too.", "This is the lowest state found from six collinear starts. The list's distances and energies, per Os, are from rougher runs with fewer k-points, on the structure relaxed from parallel spins. With the full k-points, and relaxed only where that promised a gain, this state lies 20 meV per Os below parallel spins. Relaxing this order promised next to no gain, so its structure is the one to which the parallel start relaxed. The list leaves out the state without moments, which lies at +908.", "The ground state's band edges weren't searched for again with spin–orbit coupling, so its gap with that may be too wide."]}}